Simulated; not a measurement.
{"formula": "GeO2", "space_group": "P3_121", "property": "relaxed structure and ground state", "method": {"name": "BLYP", "program": "dft", "in_general": "The crystal is relaxed with density functional theory in a plane-wave PAW code, using BLYP, a GGA functional, with spin. DFT starts from a learned potential's guess (PET-MAD or PET-OMat) where that lies near the starting structure, and from the starting structure too where the guess goes far. A few collinear magnetic orders are tried wherever a moment survives, and the relaxation keeps the starting symmetry unless such an order lowers it. All this is at 0 K, for perfectly ordered crystals, without zero-point energy, spin–orbit coupling, a Hubbard U or long-range dispersion forces."}, "structure": {"cell": {"a": 5.173, "c": 5.822}, "sites": [["Ge", "3a", 0.4587, 0, "1/3"], ["O", "6c", 0.1074, 0.7072, 0.4285]], "relaxed_in": "BLYP", "starting_structure": "a measured one from the Crystallography Open Database", "before_relaxation": {"space_group": "P3_121", "cell": {"a": 4.989, "c": 5.653}, "sites": [["Ge", "3a", 0.4512, 0, "1/3"], ["O", "6c", 0.0952, 0.6978, 0.4238]]}}, "values": {"volume_Å3_per_atom": 14.99, "density_g_per_cm3": 3.86, "formation_energy_eV_per_atom": -1.585, "band_gap_eV": 3.06, "least_direct_gap_eV": 3.14, "magnetic_order": "none"}, "measured": ["Measured at 298 K: a = 4.989 Å and c = 5.653 Å (Lignie et al., Journal of Applied Crystallography, 2012; COD 2300365). The relaxed volume is 10.7% larger. In the measured cell, the relaxed fractional coordinates put every atom within 0.07 Å of its measured place."], "notes_on_the_results": {"notes": ["Relaxed GeO₂: space group P3_121, 9 atoms in the primitive cell, 14.99 Å³ per atom, 3.86 g/cm³", "Neighbours: Ge has 4 O at 1.78 Å [GeO₄ tetrahedron]. O has 2 Ge at 1.78 Å (133° apart). The shortest Ge–Ge distance is 3.25 Å.", "Formation energy: −1.585 eV per atom, from Ge (space group Fd-3m) and O₂ molecules.", "Magnetism: no moments survive from a start with parallel spins.", "Band gap (BLYP): 3.06 eV, indirect, from K to Γ. The least direct gap is 3.14 eV, at Γ."]}, "run_times": {"this_calculation": ["BLYP single point, 2 runs (9 atoms): 6 s (7×7×7 k-mesh) and 7 s (100 k-points, spin-polarised) on 4 vCPUs (AMD EPYC).", "BLYP relaxation (9 atoms, 100 k-points, 7 steps): 8 s on 4 vCPUs (AMD EPYC).", "BLYP single point with band energies, 2 runs (9 atoms, 100 k-points): 5 s (bands at 16 k-points) and 8 s (bands at 79 k-points) on 4 vCPUs (AMD EPYC).", "Together these used 2.3 vCPU-minutes."]}}